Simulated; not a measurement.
{"step": "CH3N(CH3)CH2CHN(CH3)CH3* → CH3N(CH3)CHCH2* + N(CH3)2*", "face": "NiSi(010)", "about": "Part of a network of reactions for the thermal atomic layer deposition of NiSi on itself. The slab was cut from the crystal at rev-vdW-DF2's lattice (a = 5.156, b = 3.364, c = 5.600 Å), and is 6.7 Å thick, with its lowest 40% of atoms held and Ni and Si outermost. In rev-vdW-DF2 its surface energy is 16% above that of the lowest face that was tried, (111), at chemical potentials midway between those of the film's equilibria with its two neighbouring solids. In rev-vdW-DF2's tests of this slab with Cl, CO and an adatom, a finer k-mesh than the energies' moved an energy of adsorption by up to 0.01 eV (0.9%), a wider cell (where the site was the same) by 0.05 eV (3.9%), and more held layers by 0.03 eV (2.3%), where the percentages are of those energies' mean size. Large adsorbates in the wide cell also shift the top atoms sideways, by up to 0.5 Å, which those tests don't cover. ", "method": "Plane-wave PAW DFT in our DFT code. rev-vdW-DF2 made the structures and vibrations, from starts that learned potentials proposed, and r²SCAN+rVV10, optB88-vdW and RPBE are single points on those structures. optB88-vdW is close kin to rev-vdW-DF2, so their agreement shows little, and RPBE has no dispersion, so it binds large fragments too weakly. A star marks what is adsorbed. Each fragment is alone in its cell on a clean face, where a film that grows is crowded and rough. Energies are electronic, with no zero-point energy unless they say so. The slab is Ni40Si40, with its lowest 32 atoms held, in a cell of 1.16 nm² by 25 Å, with a dipole correction. Its k-mesh is 2×2 shifted for structures and 3×3 shifted for energies, which are extrapolated from a Gaussian smearing of 0.2 eV. Each energy had a search for lower electronic states. rev-vdW-DF2's also tested for a magnet, and the other methods have spin only where it found one. Wavenumbers are with the slab held still, so by the reduced mass the stretch of a bond to one of its atoms is too low, by up to about half where that atom is much the lighter. Reactants and products are each at their lowest found, and apart, from runs that aren't among those timed here. Atoms count as bonded within 1.22 times the sum of their covalent radii plus 0.1 Å, and hollows of different stacking aren't told apart.", "search": "The learned potential PET-MAD began 18 scans and 40 guesses with the bonds half made, and refined the lowest, which it also tried at 24 other places. Another learned potential climbed from 32 copies of the lowest tops. DFT tried 4 of the lowest paths, and a lower one may exist. Moves between sites and conformers are taken to be faster than the step. One calculator jumped between all these structures, which is the likely cause of any warning on its trajectory's energy.", "known_errors": ["Against 15 barriers of small molecules on Ru, Rh, Ir and NiAl, derived from measurements (three are those of functionals that match molecular beams, one of them RPBE), the mean absolute error was 0.41 eV (46% of the mean size) in rev-vdW-DF2, 0.50 (55%) in r²SCAN+rVV10, 0.35 (39%) in optB88-vdW and 0.16 (18%) in RPBE. On average rev-vdW-DF2 put the 7 from the gas 0.56 eV (77%) too low, the 5 splittings on the surface 0.29 eV (31%) too low and the 3 recombinations 0.28 eV (22%) too high. In rev-vdW-DF2, 29 differences between them of over 0.2 eV (0.87 on average) were 58% off, and 86% had the right sign. So rev-vdW-DF2 missed our pass mark (0.2 eV and 25%, with differences under 50% off and 85% right in sign). RPBE met it. Trends between faces are barely tested. No measured case had a halogen, a precursor or a large ligand, or was on Mo or a silicide.", "A random 162 steps were searched again on PET-MAD alone, about three times as hard and from another seed. In rev-vdW-DF2 its top was over 0.1 eV lower (about 14% of a typical barrier) in 24, and that much higher in 11. Only 10 of the lower ones were converged saddles that lead to the products, and those were at most 0.5 eV lower.", "As a test of the program alone, VASP made r²SCAN+rVV10 single points on the same structures for 1099 steps of smaller fragments without spin. Its barriers differed from our DFT code's by a mean 0.004 eV (0.6% of their mean size), and by at most 0.03."], "outcome": "The top is a saddle that was converged on DFT's forces, with a negative curvature along its mode. DFT relaxations from its two sides gave the structures before and after it. Those could stop at 0.05 eV/Å, so either may be a shelf and no true minimum.", "top_above_the_reactants_eV": {"rev-vdW-DF2": 1.33, "r²SCAN+rVV10": 1.34, "optB88-vdW": 1.26, "RPBE": 1.27, "range": "0.08 eV, 6% of their mean size (0.08 eV without RPBE)"}, "reaction_energy_eV": {"rev-vdW-DF2": -0.84, "r²SCAN+rVV10": -0.97, "optB88-vdW": -0.87, "RPBE": -1.02, "range": "0.18 eV, 19% of their mean size (0.13 eV without RPBE)", "signs": "agree"}, "rates": {"about": "By transition-state theory, at kT/h over the highest in free energy of the top and the two sides, with no tunnelling, diffusion or count of equivalent paths. Where two fragments meet, a constant is per site, and is to be multiplied by both coverages. The adsorbate's atoms vibrate harmonically on a rigid slab, with imaginary modes and those under 50 cm⁻¹ raised to that, which understates the entropy of what is loosely bound.", "°C": [200, 300, 400], "forward": {"rev-vdW-DF2_zero_point_change_to_the_top_eV": -0.15, "rev-vdW-DF2_prefactor_over_the_top_at_300_°C_per_s": "5.3e+13", "log10_rate_constant_per_s": {"rev-vdW-DF2": [1.1, 3.4, 5.1], "r²SCAN+rVV10": [1.0, 3.3, 5.0], "optB88-vdW": [1.8, 4.0, 5.6], "RPBE": [1.7, 3.9, 5.5], "range": [0.8, 0.7, 0.6], "range_without_RPBE": [0.8, 0.7, 0.6]}}, "backward": {"rev-vdW-DF2_zero_point_change_to_the_top_eV": -0.06, "rev-vdW-DF2_prefactor_over_the_top_at_300_°C_per_s": "1.9e+13", "log10_rate_constant_per_s": {"rev-vdW-DF2": [-9.3, -5.3, -2.5], "r²SCAN+rVV10": [-10.7, -6.5, -3.5], "optB88-vdW": [-8.8, -4.9, -2.2], "RPBE": [-10.6, -6.4, -3.4], "range": [1.9, 1.6, 1.3], "range_without_RPBE": [1.9, 1.6, 1.3]}}}, "in_rev-vdW-DF2": {"apart": {"CH3N(CH3)CH2CHN(CH3)CH3*": "N to 1 Si (×2); C to 1 Si", "CH3N(CH3)CHCH2*": "C to 1 Si (×2); N to 1 Ni", "N(CH3)2*": "N to 2 Si"}, "along_the_path": {"before": {"eV_against_the_top_on_the_structures_mesh": -1.31, "parting_C12–N15_Å": 1.5, "bonded": "N to 1 Si (×2); C to 1 Si"}, "top": {"eV_against_the_top_on_the_structures_mesh": 0.0, "parting_C12–N15_Å": 2.36, "bonded": "N to 1 Si (×2); C to 1 Si"}, "after": {"eV_against_the_top_on_the_structures_mesh": -1.42, "parting_C12–N15_Å": 3.56, "bonded": "N to 1 Si; C to 1 Si; C to 1 Ni; N to 2 Si"}}, "at_the_top": {"bonds_to_the_slab_Å": {"N5–Si(s)": [2.03], "C10–Si(s)": [2.14], "N15–Si(s)": [1.81]}, "own_bonds_Å": {"C1–N5": 1.5, "N5–C6": 1.49, "N5–C10": 1.56, "C10–C12": 1.43, "N15–C16": 1.46, "N15–C20": 1.46}, "bader_charge_e": -1.08, "bader_charges_e": {"C1": 0.26, "N5": -1.08, "C6": 0.26, "C10": -0.17, "C12": -0.02, "N15": -1.28, "C16": 0.31, "C20": 0.31}, "work_function_eV": {"clean": 5.01, "with_it": 3.43}, "moment_of_the_cell_μB": 0.31, "largest_move_of_a_slab_atom_Å": 0.19, "wavenumbers_cm-1": "219i 83 90 107 111 164 196 215 232 242 267 271 288 293 302 323 364 390 438 487 502 543 574 723 849 868 915 926 977 1021 1060 1063 1082 1107 1116 1133 1147 1180 1181 1210 1329 1367 1375 1392 1396 1399 1403 1408 1413 1421 1424 1427 1437 1444 2858 2860 2879 2924 2930 2933 2934 2954 2956 2972 2982 3007 3013 3036 3119", "structure_Å": "C1 0.00 0.00 2.78; H2 -0.87 -0.58 2.45; H3 -0.24 1.07 2.69; H4 0.26 -0.25 3.82; N5 1.17 -0.27 1.88; C6 2.28 0.59 2.35; H7 3.18 0.41 1.73; H8 2.50 0.37 3.40; H9 1.99 1.65 2.24; C10 1.67 -1.74 2.01; H11 2.54 -1.72 2.68; C12 0.68 -2.67 2.46; H13 -0.34 -2.64 2.06; H14 0.82 -3.19 3.40; N15 1.08 -4.91 1.83; C16 0.10 -5.56 2.70; H17 0.23 -5.20 3.74; H18 0.24 -6.66 2.70; H19 -0.92 -5.34 2.36; C20 2.42 -5.06 2.36; H21 3.17 -4.58 1.70; H22 2.70 -6.13 2.47; H23 2.49 -4.59 3.36; Si(s) 0.55 0.25 0.01; Si(s) 2.63 -2.15 0.14; Si(s) 0.61 -4.80 0.08"}}, "run_times": ["a search for a fragment's poses with the learned potential PET-MAD (103 atoms): 782 s on 16 vCPUs (AMD EPYC).", "a search for a step's saddles with the learned potential PET-MAD (103 atoms): 3,236 s on 16 vCPUs (Intel Xeon).", "rev-vdW-DF2 search for a saddle and its ends in our DFT code, with the learned potential PET-MAD choosing the steps, 2 runs (103 atoms): 1,088 to 1,263 s each on 16 vCPUs (AMD EPYC, Intel Xeon).", "rev-vdW-DF2 relaxation of a slab in our DFT code (80 atoms): 40 s on 16 vCPUs (Intel Xeon).", "rev-vdW-DF2 single point on a slab in our DFT code, with a search for lower electronic states, 3 runs (80 to 103 atoms): 38 to 545 s each on 16 vCPUs (AMD EPYC, Intel Xeon).", "r²SCAN+rVV10 single point on a slab in our DFT code, with a search for lower electronic states (80 atoms): 477 s on 16 vCPUs (Intel Xeon).", "optB88-vdW single point on a slab in our DFT code, with a search for lower electronic states (80 atoms): 35 s on 16 vCPUs (AMD EPYC).", "RPBE single point on a slab in our DFT code, with a search for lower electronic states (80 atoms): 28 s on 16 vCPUs (AMD EPYC).", "searches for saddles and their ends with a learned potential, and not DFT (103 atoms): 19 s on one shared H100.", "r²SCAN+rVV10 single point on a slab in our DFT code, with a search for lower electronic states (103 atoms): 124 s on 32 vCPUs (AMD EPYC).", "optB88-vdW single point on a slab in our DFT code, with a search for lower electronic states (103 atoms): 1,083 s on 32 vCPUs (Intel Xeon).", "RPBE single point on a slab in our DFT code, with a search for lower electronic states (103 atoms): 115 s on 32 vCPUs (Intel Xeon).", "rev-vdW-DF2 force constants of an adsorbate by finite differences in our DFT code, 4 runs (103 atoms): 519 to 858 s each on 16 vCPUs (AMD EPYC, Intel Xeon)."]}